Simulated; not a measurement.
{"formula": "LiCdAsS4", "space_group": "I-4", "property": "spin–orbit splittings at the band edges", "method": {"name": "r²SCAN with spin–orbit coupling", "program": "dft", "known_error": "In our tests on 11 semiconductors with no atom heavier than tellurium, r²SCAN's split-off energies were typically 5% under the measured ones (in Carrier and Wei, arXiv:cond-mat/0403409), while its gaps are usually too narrow, and its spin splittings have had only one test against measurement (Sakano et al., arXiv:1205.3005)."}, "notes": ["The bands, and so the gap, were made self-consistent with spin–orbit coupling, with no atom moved.", "Coordinates of k are in the reciprocal axes of the conventional cell.", "The remaining notes are on the crystal's structure and ground state.", "The gap in r²SCAN+rVV10 is typically 20 to 30% too narrow, by our tests."], "structure": {"cell": {"a": 5.996, "c": 9.309}, "sites": [["Li", "2a", 0, 0, 0], ["Cd", "2b", 0, 0, 0.5], ["As", "2c", 0, 0.5, 0.25], ["S", "8g", 0.2144, 0.2687, 0.1348]], "relaxed_in": "r²SCAN+rVV10", "starting_structure": "a calculated one from the Alexandria database"}, "values": {"r²SCAN_gap_without_the_coupling_eV": 2.41, "r²SCAN_gap_with_the_coupling_eV": 2.41, "valence_top_at": "zone-boundary point k = (0.5, 0.5, 0)", "conduction_bottom_at": "zone-boundary point k = (0, 0, 1)", "valence_spin_splitting_meV": 0, "valence_spin_splitting_coefficient_α_eV_Å": "under 0.05", "conduction_spin_splitting_meV": 0, "conduction_spin_splitting_coefficient_α_eV_Å": "under 0.05"}, "ground_state": {"method": "r²SCAN+rVV10", "program": "dft", "energy_above_hull_meV_per_atom": 45, "magnetic_order": "none"}, "notes_on_the_results": {"notes": ["Without the coupling, neither edge is a threefold level that lies clear of the other bands, so no split-off energy is given.", "Spins at the valence edge: the band's two branches lie within 1 meV of each other. Near the zone-boundary point k = (0.5, 0.5, 0) they have no splitting that is linear in k, or one with a coefficient under 0.05 eV Å. The fit gives about 0.022, which is too small to be resolved here.", "Spins at the conduction edge: the band's two branches lie within 1 meV of each other. Near the zone-boundary point k = (0, 0, 1) they have no splitting that is linear in k, or one with a coefficient under 0.05 eV Å. The fit gives about 0.020, which is too small to be resolved here."]}, "run_times": {"this_property": ["r²SCAN single point, 2 runs (7 atoms): 7 s (4×4×4 k-mesh) and 12 s (245 k-points) on 4 vCPUs (Intel Xeon).", "r²SCAN single point with band energies, 3 runs (7 atoms, 4×4×4 k-mesh): from 7 s (bands at 9 k-points) to 11 s (bands at 64 k-points) on 4 vCPUs (Intel Xeon), summing to 27 s.", "r²SCAN+SOC single point with band energies (7 atoms, 4×4×4 k-mesh, with a search for the band edges over many further k-points): 19 s on 16 vCPUs (Intel Xeon).", "Together these used 8.1 vCPU-minutes."]}}